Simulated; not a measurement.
{"title": "Mg in place of In, by its depth in InAs(110)", "sort": "surface segregation", "process": "epitaxy on InAs from the vapour, or its doping, pretreatment or contamination", "equation": "Mg (deep) + In (shallow) → Mg (shallow) + In (deep)", "surface": "InAs(110): unreconstructed, and the face of cleavage rather than the usual one of growth. It is clean.", "series": [{"series": "surface segregation, as the dopant changes (its sublattice: cation sites; crystal: InAs; face: (110); cover: none)", "what_changes": "the dopant", "here": "Mg"}, {"series": "surface segregation, as the crystal changes (dopant: Mg; its sublattice: cation sites; face: (110); cover: none)", "what_changes": "the crystal", "here": "InAs"}], "method": {"slab": "The slab has 9 atomic layers, and was built at the bulk's r²SCAN+rVV10 lattice constants. Its lowest layer is held, as is the underside's ending of H. The top's reconstruction and cover were chosen, and weren't tested against others. The dopant was relaxed from the lattice's sites. No other form, such as an interstitial, was searched for. For this record DFT relaxed all but the 24 held atoms of the slab's 120 (In₅₃MgAs₅₄H₁₂), in a periodic cell of 12.90 by 12.17 Å at 90° (1.57 nm²) that is 32.5 Å high.", "dft": "Plane-wave PAW DFT in our DFT code, with a cutoff of 510 eV (around which the plane waves fade out), a 2×2 mesh of k-points shifted from Γ by 0.5 and 0.5 of a step, Gaussian smearing of 0.02 eV and a dipole correction. Structures were converged on r²SCAN+rVV10's own forces, to 0.03 eV/Å unless a doubt says otherwise, by our optimiser, in which a learned potential only chooses the next point. Each energy is then a single point with a search for lower electronic states, magnetic ones included. The values in HSE06-D3(BJ), rev-vdW-DF2 and RPBE are such single points on r²SCAN+rVV10's structures, and not those methods' own minima or saddles. RPBE has no dispersion term, so can put a state that dispersion binds, as it does a large adsorbed molecule, far too high.", "search": "Each slab was relaxed by DFT from the built lattice, with no search for rebuilt forms, so a lower form may exist.", "warnings": "The optimiser's points go through the program's interface for dynamics, which can warn of a trajectory's energy whenever the search jumps to an unrelated structure. A real change of electronic state at a given structure shows against its single point, and is then listed as a doubt."}, "known_errors": ["This sort of step missed our check against measurements. Against 6 measured segregation enthalpies on Si(001) and Ge(001), r²SCAN+rVV10 was off by 0.29 eV on average (53% of their mean size), and too low in 4. On the same structures the error was 0.30 eV (53%) in HSE06-D3(BJ), 0.26 eV (47%) in rev-vdW-DF2, 0.28 eV (51%) in RPBE. Of 9 differences over 0.3 eV between those cases, r²SCAN+rVV10 had the right sign in 8, and was off by 0.39 eV (72%) on average. The references are all one laboratory's, from growth that may not have reached equilibrium, and no compound was checked.", "On our structures, mostly of non-metals, VASP's single points repeated 133 of r²SCAN+rVV10's barriers to 0.008 eV on average (1% of their mean size), and 159 reaction energies to 0.012 eV (1%). A finer k-mesh moved such values by under 0.01 eV on average (under 1%), and by 0.17 eV at most.", "Segregation energies can depend more on the k-mesh than that average, where the dopant gives a carrier. A dopant can also give its carrier to the surface's own states, and its energy then needn't have levelled off by the deep reference's layer.", "Energies are electronic ones, extrapolated to no smearing, with no zero-point, thermal or entropy terms and no spin–orbit coupling. They hold for this slab and coverage, and the slab's size wasn't varied for this case."], "values": [{"quantity": "segregation energy to the top atomic layer", "definition": "The neutral slab's energy with the Mg atom there, less that with it in the sixth atomic layer, so it's negative where the shallower site is favoured. There is one Mg atom to 157 Å² of the face, so neither state is the dilute bulk's.", "eV": {"r²SCAN+rVV10": 0.05, "HSE06-D3(BJ)": -0.16, "rev-vdW-DF2": 0.28, "RPBE": 0.31}, "agreement": "The slab's 3 methods with dispersion disagree on the sign, and span 0.44 eV. RPBE, without dispersion, has the same sign as r²SCAN+rVV10."}, {"quantity": "segregation energy to the second atomic layer", "definition": "As for the value before, at this site.", "eV": {"r²SCAN+rVV10": 0.06, "HSE06-D3(BJ)": 0.04, "rev-vdW-DF2": 0.08, "RPBE": 0.07}, "agreement": "The slab's 3 methods with dispersion agree on the sign, and span 0.04 eV. RPBE, without dispersion, has the same sign as r²SCAN+rVV10."}, {"quantity": "segregation energy to the third atomic layer", "definition": "As for the value before, at this site.", "eV": {"r²SCAN+rVV10": 0.01, "HSE06-D3(BJ)": 0.0, "rev-vdW-DF2": 0.03, "RPBE": 0.04}, "agreement": "The slab's 3 methods with dispersion span 0.03 eV."}, {"quantity": "segregation energy to the fourth atomic layer", "definition": "As for the value before, at this site.", "eV": {"r²SCAN+rVV10": -0.01, "HSE06-D3(BJ)": -0.01, "rev-vdW-DF2": 0.0, "RPBE": 0.0}, "agreement": "The slab's 3 methods with dispersion span 0.01 eV."}], "notes": ["HSE06-D3(BJ)'s values are less sure, since the program warned of the state “Mg in the second atomic layer”, the state “Mg in the third atomic layer”, the state “Mg in the fourth atomic layer” and the state “Mg in the sixth atomic layer” (gap may close).", "In HSE06-D3(BJ) the atoms' moments differ much from r²SCAN+rVV10's in the state “Mg in the third atomic layer” and the state “Mg in the sixth atomic layer”."], "states": {"about": "All of these are r²SCAN+rVV10's, unless a key names another method. An atom's number is its place in the cell, and a bonded neighbour is any atom within about 1.3 times the sum of the covalent radii, which at a saddle can be a mere contact. Atoms' moments are Hirshfeld's. A slab's gap and edges are those of the whole thin slab at its k-points, surface states and underside included, so they aren't the material's own. Those points omit Γ, so they can overstate even the slab's gap, and serve only to compare states. The dipole is the whole cell's, and is positive where its positive end is on top.", "each": [{"state": "Mg in the top atomic layer", "formula": "In₅₃MgAs₅₄H₁₂", "forms_relaxed_by_dft": 1, "bonded_neighbours_Å": {"Mg8": "As4 2.53, As20 2.57, As5 2.63"}, "bader_charges_e": {"Mg8": 1.55}, "moments_muB": {"cell": 1.0, "As5": 0.66}, "gap_eV": {"r²SCAN+rVV10": 0.48, "HSE06-D3(BJ)": 0.84}, "band_edges_from_the_vacuum_eV": {"r²SCAN+rVV10": {"highest_filled": -5.18, "lowest_empty": -4.69}, "HSE06-D3(BJ)": {"highest_filled": -5.3, "lowest_empty": -4.45}}, "dipole_e_Å": 0.16, "positions_Å": "As4 2.05 4.15 25.00; As5 6.40 4.64 24.52; Mg8 3.98 5.64 24.30; As20 4.31 7.46 22.52"}, {"state": "Mg in the second atomic layer", "formula": "In₅₃MgAs₅₄H₁₂", "forms_relaxed_by_dft": 1, "bonded_neighbours_Å": {"Mg16": "As14 2.61, As13 2.61, As4 2.64, As28 2.66"}, "bader_charges_e": {"Mg16": 1.58}, "moments_muB": {"cell": 0.37}, "gap_eV": {"r²SCAN+rVV10": 0.01, "HSE06-D3(BJ)": 0.08}, "dipole_e_Å": -0.15, "positions_Å": "As4 2.15 4.36 24.98; As13 0.06 1.49 22.45; As14 4.24 1.49 22.45; Mg16 2.15 3.03 22.71; As28 2.15 4.42 20.44"}, {"state": "Mg in the third atomic layer", "formula": "In₅₃MgAs₅₄H₁₂", "forms_relaxed_by_dft": 1, "bonded_neighbours_Å": {"Mg32": "As44 2.58, As20 2.60, As29 2.60, As28 2.60"}, "bader_charges_e": {"Mg32": 1.59}, "gap_eV": {"r²SCAN+rVV10": 0.0, "HSE06-D3(BJ)": 0.08}, "dipole_e_Å": -0.02, "positions_Å": "As20 4.31 7.54 22.40; As28 2.20 4.48 20.35; As29 6.41 4.48 20.35; Mg32 4.31 6.00 20.30; As44 4.30 7.49 18.19"}, {"state": "Mg in the fourth atomic layer", "formula": "In₅₃MgAs₅₄H₁₂", "forms_relaxed_by_dft": 1, "bonded_neighbours_Å": {"Mg40": "As28 2.59, As38 2.59, As37 2.59, As52 2.60"}, "bader_charges_e": {"Mg40": 1.59}, "gap_eV": {"r²SCAN+rVV10": 0.0, "HSE06-D3(BJ)": 0.07}, "dipole_e_Å": 0.05, "positions_Å": "As28 2.16 4.43 20.32; As37 0.05 1.46 18.15; As38 4.26 1.46 18.15; Mg40 2.15 2.96 18.20; As52 2.15 4.43 16.05"}, {"state": "Mg in the sixth atomic layer", "formula": "In₅₃MgAs₅₄H₁₂", "forms_relaxed_by_dft": 1, "bonded_neighbours_Å": {"Mg64": "As62 2.59, As61 2.59, As76 2.59, As52 2.59"}, "bader_charges_e": {"Mg64": 1.59}, "gap_eV": {"r²SCAN+rVV10": 0.0, "HSE06-D3(BJ)": 0.07}, "dipole_e_Å": 0.2, "positions_Å": "As52 2.15 4.44 15.98; As61 0.04 1.44 13.87; As62 4.26 1.44 13.87; Mg64 2.15 2.95 13.86; As76 2.15 4.42 11.72"}]}, "run_times": ["r²SCAN+rVV10 relaxation in our DFT code, with the learned potential PET-MAD choosing the steps, 5 runs (120 atoms): 391 to 1,273 s each on 32 vCPUs (AMD EPYC, Intel Xeon).", "r²SCAN+rVV10 single point in our DFT code, with a search for lower electronic states, 5 runs (120 atoms): 236 to 605 s each on 32 vCPUs (AMD EPYC, Intel Xeon).", "rev-vdW-DF2 single point in our DFT code, with a search for lower electronic states, 5 runs (120 atoms): 169 to 351 s each on 32 vCPUs (AMD EPYC, Intel Xeon).", "RPBE single point in our DFT code, with a search for lower electronic states, 5 runs (120 atoms): 160 to 480 s each on 32 vCPUs (AMD EPYC, Intel Xeon).", "HSE06-D3(BJ) single point in our DFT code, with a search for lower electronic states, 5 runs (120 atoms): 43 to 49 s each on one H100."]}